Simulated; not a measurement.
{"formula": "ZnSnP2", "space_group": "I-42d", "property": "point defect", "of": {"defect": "Zn on Sn's site"}, "method": {"name": "HSE06 supercell at one k-point, with the atoms held where r²SCAN left them after a search in PBEsol, and corrected for its size", "program": "VASP 6.6.1, with our DFT code for the band gap and the permittivities, and pydefect 0.10.1 for the correction", "known_error": "This sort of defect wasn't checked systematically, but donors' levels deeper than 0.1 eV were 0.3 eV from measured ones on average, and anion vacancies' 0.5 eV."}, "notes": ["Charges from 0 to −2 were calculated, in a supercell of 48 atoms whose images lie 10.6 Å apart. There, at one mean-value k-point, away from Γ, VASP relaxed six defect structures with PBEsol, and then, with r²SCAN, the best at each charge that the defect held. A relaxation stops, often at its first step in the second functional, once it is predicted to gain under 4 meV more in the first or 8 meV in the second, and that gain is counted. One that runs out of steps may have up to 50 meV left. The size correction (after Kumagai and Oba) uses a static permittivity of 12.7 to 13.0 by axis.", "Only the nearest neighbours are listed, so longer bonds may be left out.", "The remaining notes are on the crystal's structure and ground state.", "The gap in r²SCAN is typically 20 to 30% too narrow, by our tests."], "caution": "Some of these results are doubtful; see the notes after them.", "structure": {"cell": {"a": 5.65, "c": 11.325}, "sites": [["Zn", "4a", 0, 0, 0], ["Sn", "4b", 0, 0, 0.5], ["P", "8d", 0.2283, 0.25, 0.125]], "relaxed_in": "r²SCAN", "starting_structure": "a calculated one from the Materials Project"}, "values": {"host_band_gap_eV": 1.67, "stable_charges": [0, -1, -2], "further_charges_may_be_stable": true, "transition_levels": [{"charges": "0/-1", "above_valence_band_eV": null, "below_conduction_band_eV": null}, {"charges": "-1/-2", "above_valence_band_eV": null, "below_conduction_band_eV": null}]}, "ground_state": {"method": "r²SCAN", "program": "our DFT code", "energy_above_hull_meV_per_atom": 0, "magnetic_order": "none"}, "notes_on_the_results": {"notes": ["VASP then ran HSE06 on three of the defect's structures and on the perfect cell, with the atoms held. Those are the states that were stable in r²SCAN or might become so, and the hybrid hasn't tested any other charge. The valence-band top is the perfect cell's highest level, moved by r²SCAN's step from its k-point to the true top, and the gap of 1.7 eV is HSE06's by our DFT code. These values leave out spin–orbit coupling, which narrows the ground state's gap by 0.02 eV.", "A carrier is widely spread in the hybrid. In so small a cell its exchange with itself and the size correction then make its level too deep, so that isn't settled. In our tests such acceptors came out 0.15 to 0.35 eV deeper than measured.", "As the Fermi level rises through the gap, the defect's charge goes from 0 to −1, then −2. (0/−1) isn't settled: at a charge of 0, a further hole may well be held like the one before it, but this method can't show by how much. (−1/−2) isn't settled, and came out 0.40 eV above the valence-band top and 1.27 eV below the conduction-band bottom. It isn't known whether the defect can turn positive.", "Counting from the valence-band top, the study from r²SCAN's energies, in the same gap, has (0/−1) not settled; (−1/−2) at 0.22 eV.", "At a charge of −2, it has 4 P at 2.38 Å, where Sn had 4 P at 2.52 Å. At a charge of −1, with one unpaired electron and 38% of the atoms' spin on two P, it has 4 P at 2.36 to 2.43 Å, where Sn had 4 P at 2.52 Å.", "At a charge of −1 a carrier has a wide orbital, which in so small a cell gains up to 0.12 eV too much by exchange with itself, so it may be bound that much less.", "These further numbers aren't settled. By HSE06's own states, at 0, −1 and −2, (0/−1) lies 0.04 eV inside the valence band. The energy of so spread a hole depends on the cell. At its one k-point, the perfect crystal's highest filled level lies 0.45 eV below the valence-band top, and the hole gains up to 0.12 eV by exchange with itself."]}, "run_times": {"this_property": ["Our DFT code, r²SCAN single point (8 atoms, 75 k-points): 4 s on 4 vCPUs (AMD EPYC 9R45).", "Our DFT code, HSE06 single point with band energies (8 atoms, 75 k-points, bands at 2 k-points): 29 s on 16 vCPUs (AMD EPYC).", "Our DFT code, r²SCAN single point with band energies (8 atoms, 5×5×5 k-mesh, bands at 4 k-points): 10 s on 4 vCPUs (AMD EPYC).", "Our DFT code, r²SCAN DFPT Γ-point phonons, permittivity and Born charges with their ground state (8 atoms, 147 k-points, 8×8×8 k-mesh for the density and further k-points of its own for the field's response): 30 s on 16 vCPUs (AMD EPYC).", "pydefect, finite-size charge corrections, 7 runs: 2 to 3 s each on 4 vCPUs (AMD EPYC), summing to 18 s.", "Its runs, timed or not, include those on the perfect crystal, and the semilocal search for the defect's structures."]}}